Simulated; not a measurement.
{"formula": "Fe2(SeO4)3", "space_group": "P2_1/c", "property": "Bader charges", "method": {"name": "r²SCAN+U (U = 2.5 eV on Fe), with Bader's analysis of the density", "program": "our DFT code", "known_error": "In our tests on over 100 crystals, our DFT code's and VASP's mean charges of an element differed by 0.01 e in the median, and by about 0.3 e at most, in perchlorates, where our DFT code's match a calculation with all the electrons."}, "notes": ["Sites are numbered by element in the order of the structure's list, and are given only where an element's atoms differ by 0.05 e or more.", "A Bader charge is not an oxidation state: in a salt it's usually smaller, and in an alloy it also counts how the atoms share the space.", "Our own script averages the atoms' charges, and gives any maximum of the density on a bond between two like atoms of a non-metal or metalloid to those atoms.", "The remaining notes are on the crystal's structure and ground state.", "In our tests on oxides, the gap in r²SCAN with a U missed measured ones by 0.5 eV on average, and was about as often too wide as too narrow.", "r²SCAN+U can choose the wrong magnetic order, or give one to a crystal that really has none."], "structure": {"cell": {"a": 8.577, "b": 8.939, "c": 14.604, "beta": 124.66}, "sites": [["Fe", "4e", 0.1308, 0.0322, 0.3828], ["Fe", "4e", 0.3675, 0.0322, 0.1155], ["Se", "4e", 0.0323, 0.6186, 0.6434], ["Se", "4e", 0.2554, 0.1242, 0.6522], ["Se", "4e", 0.4561, 0.7471, 0.9933], ["O", "4e", 0.0367, 0.7143, 0.1907], ["O", "4e", 0.1143, 0.0795, 0.6897], ["O", "4e", 0.1178, 0.0034, 0.2443], ["O", "4e", 0.1467, 0.0962, 0.5183], ["O", "4e", 0.1644, 0.6113, 0.5946], ["O", "4e", 0.1901, 0.0762, 0.9536], ["O", "4e", 0.2499, 0.6701, 0.9459], ["O", "4e", 0.2969, 0.1957, 0.1769], ["O", "4e", 0.3771, 0.1227, 0.4352], ["O", "4e", 0.45, 0.023, 0.7211], ["O", "4e", 0.4574, 0.6878, 0.3882], ["O", "4e", 0.4947, 0.6217, 0.5827]], "relaxed_in": "r²SCAN+U (U = 2.5 eV on Fe)", "starting_structure": "a calculated one from the Materials Project"}, "values": {"mean_charges_e": {"Fe": 2.07, "Se": 3.06, "O": -1.11}, "charges_of_unlike_sites_e": {"O1": -1.09, "O2": -1.1, "O3": -1.1, "O4": -1.15, "O5": -1.11, "O6": -1.13, "O7": -1.1, "O8": -1.1, "O9": -1.13, "O10": -1.09, "O11": -1.09, "O12": -1.12}, "mean_basin_volumes_Å3": {"Fe": 7.6, "Se": 8.1, "O": 15.7}}, "ground_state": {"method": "r²SCAN+U", "program": "our DFT code", "energy_above_hull_meV_per_atom": 0, "magnetic_order": "ferrimagnetic"}, "notes_on_the_results": {"notes": ["The remaining notes are on the crystal's structure and ground state.", "Its opposed Fe moments are equal, as in an antiferromagnet, and it counts as ferrimagnetic only because no symmetry relates their sites."]}, "run_times": {"this_property": ["Our DFT code, r²SCAN+U single point with Bader charges (68 atoms, 48 k-points, spin-polarised): 3.3 min on 16 vCPUs (AMD EPYC)."]}}